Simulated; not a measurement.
{"formula": "MgSiO3", "space_group": "P2_1/c", "property": "vacancy", "of": {"defect": "O vacancy", "site": ["O", "4e", 0.3938, 0.2185, 0.5115], "charge": 0}, "method": {"name": "r²SCAN supercell, relaxed in a fixed cell", "program": "dft", "known_error": "In 25 pure metals the vacancy's energy was 0.3 eV from the measured one on average and up to 1.1 eV off, and O's in twelve oxides 0.8 eV and up to 1.9; no alloy or metallic compound was checked, and of magnetic compounds only two oxides, whose O vacancies were 0.3 and 0.9 eV too high."}, "notes": ["It is in a supercell of 120 atoms that repeats every 10.2 Å.", "In the compound the chemical potential of O is at most its element's, and wherever it is lower, the vacancy costs less by as much.", "Only the neutral defect was calculated, though in a crystal with a gap a charged one may cost less.", "An element's sites are numbered in the order in which the structure lists them.", "The remaining notes are on the crystal's structure and ground state.", "The gap in r²SCAN is typically 20 to 30% too narrow, by our tests."], "values": {"formation_energy_with_its_atom_put_in_its_element_eV": 5.96, "the_same_with_no_atom_moved_eV": 6.82, "element_as": "O₂ molecules", "change_of_net_moment_muB": 0.0}, "structure": {"cell": {"a": 9.375, "b": 8.81, "c": 5.166, "beta": 103.28}, "sites": [["Mg", "4e", 0.2441, 0.0127, 0.4573], ["Mg", "4e", 0.2489, 0.6536, 0.4652], ["Si", "4e", 0.0536, 0.1629, 0.825], ["Si", "4e", 0.4567, 0.159, 0.2527], ["O", "4e", 0.1057, 0.193, 0.1543], ["O", "4e", 0.1239, 0.6604, 0.7474], ["O", "4e", 0.1344, 0.0176, 0.7447], ["O", "4e", 0.3665, 0.6604, 0.1797], ["O", "4e", 0.3769, 0.5009, 0.6979], ["O", "4e", 0.3938, 0.2185, 0.5115]], "relaxed_in": "r²SCAN", "starting_structure": "a measured one from the Crystallography Open Database"}, "ground_state": {"method": "r²SCAN", "program": "dft", "energy_above_hull_meV_per_atom": 0, "magnetic_order": "none"}, "notes_on_the_results": {"notes": ["Of the sites that DFT relaxed, the cheapest is O6.", "Relaxing moves the nearest atoms: 2 Si by 0.22 Å inwards on average. The only distance that shortens by 0.4 Å or more, to under 3.6 Å, is Si–Si, from 3.04 to 2.50 Å.", "The crystal's gap in r²SCAN is 5.64 eV, and the vacancy leaves 2.0 electrons in it, about 0.7 eV above the valence band.", "A learned potential (PET-OMat) gave DFT its first guesses, and found no other low minimum by pushing the atoms around this vacancy. From the undistorted crystal, DFT reached the same energy. Also relaxed: O5, 0.17 eV higher (its largest move is Si's 0.22 Å and its highest filled level lies about 1.9 eV above the valence band); O3, 0.19 eV higher (its largest move is Si's 0.20 Å and its highest filled level lies about 1.5 eV above the valence band); O1, 0.39 eV higher (its largest move is Si's 0.23 Å and its highest filled level lies about 0.6 eV above the valence band); O4, 0.51 eV higher; O2, 0.55 eV higher."]}, "run_times": {"this_property": ["The learned potential PET-OMat, relaxations of a supercell with a vacancy (119 atoms, 6 defect positions): 5.8 min on 16 vCPUs (Intel Xeon).", "r²SCAN relaxation in a fixed cell, 8 runs (6 k-points): from 38 s to 74 s (both of those: 119 atoms, 6 steps) on 16 vCPUs, summing to 6.7 min.", "r²SCAN single point, 22 runs: from 16 s (40 atoms, 36 k-points) to 59 s (119 atoms, 6 k-points, spin-polarised) on 16 vCPUs (AMD EPYC), summing to 16 min.", "r²SCAN single point (40 atoms, 18 k-points): 34 s on 4 vCPUs (AMD EPYC).", "Together these used 7.7 vCPU-hours.", "Its runs, timed or not, include those on the perfect crystal, but not any shared ones behind its element's energy."]}}